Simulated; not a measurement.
{"formula": "CsAgCeBr5", "space_group": "C2/c", "property": "magnetic ordering temperature, exchange couplings and magnons", "method": {"name": "r²SCAN+U (U = 1 eV on Ce) fit to collinear orders' energies, with a classical Monte Carlo", "program": "The DFT code and UppASD 6.0.2", "known_error": "Our tests had too few crystals with such spins to give its error."}, "notes": ["These values belong to the calculated collinear order, which may well not be the real one, and another order would have others.", "The couplings are from the energies of collinear orders, with the relaxed crystal held. 13 runs were made, in cells of up to 32 atoms. The k-meshes have 8 to 18 points.", "The Curie–Weiss temperature is much rougher than an ordering temperature, and can have the wrong sign where couplings compete.", "With the same couplings, quantum spins S would have mean-field and Curie–Weiss temperatures (S + 1)/S times as large as these classical ones.", "With a U the couplings and magnons may still be too strong. Classical spins order too low, which can hide that in the temperature.", "The remaining notes are on the crystal's structure and ground state.", "In our tests on UO₂, CeO₂ and CeF₃, the gap in r²SCAN+U was about 1 to 3 eV too narrow (against the measured gaps in Chen and Kaltsoyannis, J. Phys. Chem. C 126, 11426, 2022; Lukens et al., Chemical Science, 2023; and Itoh et al., Journal of Luminescence, 2009).", "r²SCAN+U can choose the wrong magnetic order, or give one to a crystal that really has none."], "caution": "Some of these results are doubtful; see the notes after them.", "structure": {"cell": {"a": 9.612, "b": 13.051, "c": 10.996, "beta": 110.59}, "sites": [["Cs", "4e", 0, 0.353, 0.25], ["Ag", "4e", 0, 0.6888, 0.25], ["Ce", "4a", 0, 0, 0], ["Br", "4e", 0, 0.0764, 0.25], ["Br", "8f", 0.1099, 0.2037, 0.5955], ["Br", "8f", 0.1954, 0.4289, 0.9408]], "relaxed_in": "r²SCAN+U (U = 1 eV on Ce)", "starting_structure": "a calculated one from the Alexandria database"}, "values": {"neel_temperature_K": null}, "ground_state": {"method": "r²SCAN+U", "program": "dft", "energy_above_hull_meV_per_atom": 44, "magnetic_order": "antiferromagnetic", "kind_of_order_is_decided_in_this_method": false}, "notes_on_the_results": {"notes": ["Because of the f moments of Ce, none of the figures below is given as a value.", "They are fitted to E = −Σ J e·e over pairs of unit vectors, so a positive J favours parallel spins. There are 5 couplings, out to 9.2 Å, which take in those of longer bonds. Of the couplings, 1 is too small to tell from none, and taken as none. The fit misses the energies by 0.00 meV per spin, where those energies span 0.20 meV per spin. The spins are Ce 1.0 μB, by the orders' net moments. Spin–orbit coupling is left out, and the functional describes the f moments of Ce badly, so what follows may be far from the truth.", "The chief couplings in meV, each with the first atom's number of such neighbours and how their spins lie: Ce–Ce −0.08 (2 at 5.50 Å, opposed), −0.01 (2 at 8.10 Å, parallel), 0.00 (4 at 8.79 Å, opposed), 0.00 (2 at 9.24 Å, opposed).", "All of one atom's couplings add up to: Ce +0.15 meV. In such a sum each counts as positive where it favours this order. In the model, parallel spins lie 0.18 meV per spin above this order, with the structure held.", "Cooled in UppASD, the model ends in another collinear order, 0.01 meV per spin below this order. That gain is 16.6% of the cooled state's energy. In that state the Ce–Ce pairs at 8.10 Å that are parallel in this order have a mean cosine of −1.00, and the Ce–Ce pairs at 8.79 Å that are opposed in this order have a mean cosine of +1.00.", "In a classical Monte Carlo (UppASD) the cooled state orders at 0.30 K, against 0.72 K in mean field. That state isn't the collinear order that was calculated. The Curie–Weiss temperature is −0.79 K for these classical spins.", "The remaining notes are on the crystal's structure and ground state.", "The magnetic order is undecided, since the lowest states are too close to rank with confidence.", "The gap depends on the order: in r²SCAN+U and on the same k-points, another state, with a net moment of 1.0 μB per formula unit, has a gap that is 0.05 eV narrower."]}, "run_times": {"this_property": ["r²SCAN+U single point, 12 runs (spin-polarised): from 68 s (32 atoms, 9 k-points) to 11 min (32 atoms, 12 k-points) on 16 vCPUs (Intel Xeon), summing to 37 min.", "r²SCAN+U single point (16 atoms, 18 k-points, spin-polarised): 4.1 min on 4 vCPUs (Intel Xeon).", "UppASD, classical Heisenberg Monte Carlo temperature scan with the model's ground state (2 spins and 10 couplings per cell, supercells of some thousands of spins): 33 s on 16 vCPUs (AMD EPYC).", "Together these used 10 vCPU-hours."]}}